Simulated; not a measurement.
{"formula": "PaVCl6", "space_group": "C2/m", "property": "a calculation that gave no result", "of": {"calculation": "the peeling of one layer"}, "method": {"name": "the peeling of one layer, for the crystal as relaxed in r²SCAN+U+rVV10 (U = 1 eV on V)", "program": "The DFT code for the ground state"}, "notes": ["The remaining notes are on the crystal's structure and ground state.", "Few compounds of Pa have been made, so a missing competing phase is likelier than usual.", "A partly filled 5f shell has several states in r²SCAN, and a calculation can end in one that is up to 0.1 eV per atom above the lowest, with another gap and another ranking of the magnetic orders.", "r²SCAN puts the filled 5f levels of protactinium too high and the empty ones too low, so the real gap may be much wider than r²SCAN's, as it was by 1.5 to 2 eV in our tests of three dioxides.", "With spin–orbit coupling a gap in r²SCAN+U+rVV10 is usually too narrow, so it needn't be nearer the real one than the gap without.", "r²SCAN+U+rVV10 can choose the wrong magnetic order, or give one to a crystal that really has none."], "caution": "The crystal's structure or ground state is in some doubt; see the notes after the results.", "structure": {"cell": {"a": 6.359, "b": 10.951, "c": 6.346, "beta": 107.53}, "sites": [["Pa", "2a", 0, 0, 0], ["V", "2d", 0, 0.5, 0.5], ["Cl", "4i", 0.2536, 0, 0.7395], ["Cl", "8j", 0.2313, 0.3391, 0.7372]], "relaxed_in": "r²SCAN+U+rVV10 (U = 1 eV on V)", "starting_structure": "a calculated one from the Alexandria database"}, "ground_state": {"method": "r²SCAN+U+rVV10", "program": "dft", "energy_above_hull_meV_per_atom": 47, "magnetic_order": "ferromagnetic", "kind_of_order_is_decided_in_this_method": false}, "notes_on_the_results": {"notes": ["One of the crystal's layers was to be taken out into vacuum, but the free layer's band gap or moments differ so much from the crystal's that its magnetic electrons may have settled in another state, so the two energies aren't compared.", "The remaining notes are on the crystal's structure and ground state.", "The ground state's moments on protactinium are the spins alone, without the orbital moments that spin–orbit coupling brings. The real moments on protactinium, and their order, may be quite different, or they may vanish.", "The magnetic order is undecided, since the lowest states are too close to rank with confidence."]}, "run_times": {"this_calculation": ["r²SCAN+U+rVV10 single point, 2 runs (8 atoms, spin-polarised): 40 s (80 k-points) and 55 s (16 k-points, cell with vacuum) on 4 vCPUs (AMD EPYC).", "r²SCAN+U+rVV10 single point (8 atoms, 16 k-points, spin-polarised, cell with vacuum): 44 s on 16 vCPUs (AMD EPYC).", "Together these used 18 vCPU-minutes."]}}